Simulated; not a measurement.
{"property": "capture of carriers at a defect's level", "host": "β-Ga₂O₃", "formula": "Ga2O3", "space_group": "C2/m", "defect": "C on a site of O next to N on a site of O", "symbol": "C_O–N_O", "level": "(0/-1)", "lies_on": "site 3 of O's 3 kinds (3 Ga at a mean 1.87 Å in the crystal) and site 3 of O's 3 kinds (3 Ga at a mean 1.87 Å in the crystal)", "series": ["Capture at the levels of C_O–N_O in β-Ga₂O₃", "Capture at the (0/-1) level of C_O in β-Ga₂O₃, alone and with a neighbouring defect", "Capture at the (0/-1) level of N_O in β-Ga₂O₃, alone and with a neighbouring defect"], "method": "Every value is calculated by DFT, and not measured, in our plane-wave PAW DFT code. Each is under its method's name: the screened hybrid HSE06; DD-r²SCAN, which is r²SCAN with a share of 1/ε∞ = 0.265 of unscreened exact exchange; the middle-range hybrid HISS; or plain r²SCAN, whose gap is too narrow. The cell has 170 sites, on r²SCAN's lattice, with one mean-value k-point and smooth cutoffs centred on 510 eV (HSE06 and HISS) and 540 eV (DD-r²SCAN and r²SCAN). Each charge's start came from a search of many sites, shapes and spins in r²SCAN and HSE06, on an earlier build. HSE06 relaxed those starts. To find two states that a downhill path joins, one charge's structure is then given the other charge and relaxed. Each method relaxed both states at those spins, and followed each along the line through the minima, with closed shells kept unpolarised. Lower electronic states were searched for at both minima's structures, and not at the other points. The points take a looser SCF tolerance than the default, which moved a test's energy by under 0.2 meV. Where the carrier leaves its orbital on the defect, the difference of the two curves is extended as a straight line. Levels have Kumagai and Oba's correction (Phys. Rev. B 89, 195205), and count from that method's own band edges. The ions beyond the cell are added, as a second vibration that a point charge displaces, to the relaxation energies, Huang–Rhys factors, light, barriers and cross-sections. Cross-sections follow Alkauskas, Yan and Van de Walle (Phys. Rev. B 90, 075202), on each method's anharmonic curves. All take HSE06's electron–phonon coupling with the bands within 26 meV of the edge, uncorrected for the cell's charge, and a point charge's Sommerfeld factor at HSE06's harmonic mean mass. That analysis is by our own code. There is no spin–orbit coupling, dispersion term, vibrational entropy or narrowing of the gap by vibrations.", "lab_check": {"result": "This kind missed most of the marks that were set before it was compared with measurements. Only its levels passed. The figures are HSE06's, mostly for Si, Ge and GaN, and no gate oxide or silicon nitride was checked.", "levels": "Passed in HSE06 and DD-r²SCAN, and missed in the other two. 55 of 57 were found, and missed by 0.13 eV on average (10% of the gap), and by up to 0.67. DD-r²SCAN's missed by 0.13, HISS's by 0.18 and r²SCAN's by 0.28. Differences within a host missed by 0.14 eV, which is 90% of their mean size, though those over 0.2 eV had the right sign in 93% of pairs. The only three in oxides (Ga₂O₃ and ZnO) were all about 0.4 eV too shallow (34 to 71% of their depth). HSE06's gaps of GaN and AlN are 8% too narrow, and the other hybrids' 5 to 16% too wide. Oxides' gaps may be further off.", "relaxation_energies": "Missed. 20 were too large by 0.17 eV on average (53% of the measured mean), as an offset and not a factor, and the other hybrids' were larger still. In GaN about 0.07 eV of that comes from how the measured ones are defined. Changes within a host were good to 28%, and those over 0.1 eV had the right sign in 96% of pairs. Ten phonon energies were 37% too low, largely as they leave out the ions beyond the cell.", "light": "Missed. All 16 energies were too low, by 0.45 eV on average (17%; DD-r²SCAN's missed by 12% and HISS's by 11%) and by up to 1.3 in ZnO, though changes over 0.2 eV within a host all had the right sign. Ten widths in GaN were within 11% on average, but their order was unreliable.", "cross_sections": "Missed badly. 30 of 44 got a value. The 16 that release under three times their relaxation energy were off by a median factor of 10, and by up to 10⁵. The other 14 were off by a median factor of about 6,000, and by up to 10¹⁰ or more, nearly all too low, as were all 7 at attractive centres.", "barriers": "Missed. The cross-sections' own had a value for only 11, which missed by 0.02 eV on average, or as much as their size. Of the 16 classical barriers on the curves, 8 were under 0.1 eV, and the rest were 0.12 to 2.3 eV. So a high barrier or a small cross-section here doesn't show that the real capture is slow."}, "known_error": "A random sample, of 69 levels of 25 defects, was repeated in HSE06 in a cell about twice as large, at one k-point. In gaps over 2 eV the levels moved by 0.3% of the gap on average, the relaxation energies by 1.5% of their mean and the barriers by 5% of theirs. In narrower gaps those were 1.3%, 7% and 27%, the last mostly in a few cases. Cross-sections typically moved under twofold, but at worst by over 10⁵ (in Ge). By the later, fuller set of those repeats, about one in nine distances between the minima, and one in seven Huang–Rhys factors, moved by 10% or more. Searching 26 crossings in all coordinates changed their barriers by about 20% of their mean, and lowered 5 by over 0.1 eV. In a small cell, VASP's HSE06 repeated 172 sums of the two relaxation energies to 0.3% of their mean in the wider gaps, and to 0.5% in the narrower. In one more it ended in another electronic state, and was 55% higher. A barrier that rests on an extended curve is rough. Searching 61 defects again, with three times the random moves, found a lower state at 7 of their 183 stable charges (4%).", "definitions": "Q is the mass-weighted distance along the straight line from the higher charge's minimum (x = 0) to the lower's (x = 1). A charge's relaxation energy is its energy at the other's structure above its own minimum. Its phonon energy is from the cell's curvature along Q about that minimum, and its Huang–Rhys factor counts the phonons in its relaxation. A barrier on the curves is the least classical energy at which the two states meet, with the carrier at its band's edge. Tunnelling or a crossing off the line can make a real activation energy far lower, and a repulsive centre's field adds to it. Marcus's is (released − λ)²/4λ, for the mean relaxation energy λ, where the two are within twofold. A capture is inverted if it releases more than the final charge's relaxation energy. Light's energies are vertical ones, between the level and that band's edge. They're given where they lie in the gap and both charges keep the carrier on the defect, and don't show that it glows. A width is at half height, for a Gaussian. It takes one vibration along the line for all those in the cell, and so is narrower than they would give wherever soft and stiff ones both take part. A cross-section is for direct capture by many phonons alone, into one final structure, and is the coefficient over √(3kT/m), with the density-of-states mass. It leaves out capture through excited or hydrogen-like states, other vibrations, Auger capture and light, so a real one can be far larger. The carrier is taken to be in its band, though many oxides trap holes by themselves. A host's atom between the sites, with an empty site beside it, has sometimes just swung aside by about 1 Å, with its bonds whole. A small v is a vacancy.", "notes_with_values_in_HSE06_unless_they_name_another_method": ["In this host HSE06 traps a hole with no defect, about 0.24 eV from its band's edge. So a defect binds one only by as much as its level is deeper than that.", "Some of these results are doubtful; see the notes after them."], "band_gap_eV": {"HSE06": 4.21, "DD-r²SCAN": 5.54, "HISS": 5.39, "r²SCAN": 3.02}, "level_above_valence_band_eV": {"HSE06": 2.54, "DD-r²SCAN": 3.33, "HISS": 3.16, "r²SCAN": 1.75}, "distance_between_the_minima_u½Å": {"HSE06": 2.18, "DD-r²SCAN": 2.2, "HISS": 2.21, "r²SCAN": 2.15}, "longest_move_of_an_atom_Å": {"HSE06": 0.11, "DD-r²SCAN": 0.12, "HISS": 0.12, "r²SCAN": 0.11}, "part_of_each_relaxation_energy_from_ions_beyond_the_cell_eV": 0.3, "states": [{"charge": 0, "net_spin_μB": 1, "structure_in_HSE06": "One C lies 0.75 Å from a 3-fold site of O, with 1 N at 1.43 Å and 3 Ga at 2.01 to 2.06 Å. One N lies 0.65 Å from a 3-fold site of O, with 1 C at 1.43 Å and 3 Ga at 1.97 to 2.06 Å. Those two atoms are 1.43 Å apart.", "relaxation_energy_eV": {"HSE06": 1.08, "DD-r²SCAN": 1.15, "HISS": 1.17, "r²SCAN": 0.99}, "phonon_energy_meV": {"HSE06": 37, "DD-r²SCAN": 39, "HISS": 39, "r²SCAN": 36}, "Huang_Rhys_factor": {"HSE06": 25.0, "DD-r²SCAN": 26.0, "HISS": 26.0, "r²SCAN": 23.0}}, {"charge": -1, "net_spin_μB": 0, "structure_in_HSE06": "One C lies 0.66 Å from a 3-fold site of O, with 1 N at 1.55 Å and 3 Ga at 1.93 to 1.97 Å. One N lies 0.61 Å from a 3-fold site of O, with 1 C at 1.55 Å and 3 Ga at 1.91 to 2.01 Å. Those two atoms are 1.55 Å apart.", "relaxation_energy_eV": {"HSE06": 1.12, "DD-r²SCAN": 1.19, "HISS": 1.21, "r²SCAN": 1.06}, "phonon_energy_meV": {"HSE06": 38, "DD-r²SCAN": 39, "HISS": 40, "r²SCAN": 37}, "Huang_Rhys_factor": {"HSE06": 25.0, "DD-r²SCAN": 26.0, "HISS": 27.0, "r²SCAN": 24.0}}], "electron_capture": {"reaction": "C_O–N_O(0) + e⁻ → C_O–N_O(-1)", "centre": "neutral", "energy_released_eV": {"HSE06": 1.67, "DD-r²SCAN": 2.22, "HISS": 2.23, "r²SCAN": 1.27}, "barrier_on_the_curves_eV": {"HSE06": 0.07, "r²SCAN": 0.01}, "Marcus's_barrier_eV": {"HSE06": 0.07, "DD-r²SCAN": 0.24, "HISS": 0.23, "r²SCAN": 0.01}, "emitted_light_eV": {"HSE06": 0.55, "DD-r²SCAN": 1.03, "HISS": 1.02, "r²SCAN": 0.21}, "its_width_at_0_K_eV": {"DD-r²SCAN": 0.57, "HISS": 0.58}, "absorbed_light_that_frees_the_carrier_eV": {"HSE06": 2.74, "DD-r²SCAN": 3.36, "HISS": 3.4, "r²SCAN": 2.25}, "doubts_on_the_cross_section": "The coupling along the line is very weak, as it is where symmetry forbids it, so other vibrations, or a band just past the edge, may carry the capture.", "direct_multiphonon_cross_section_at_300_K_cm²": {"HSE06": 1.7e-19, "DD-r²SCAN": 4.2e-21, "HISS": 5.2e-21, "r²SCAN": 6.4e-19}, "its_range_among_the_hybrids_in_decades": 1.6, "in_HSE06": {"coupling_eV_per_u½Å": 0.0004, "coupling_taken_at": "C_O–N_O(-1)", "Sommerfeld_factor_at_300_K": 1.0, "coefficient_at_300_K_cm³_per_s": 3.9e-12, "cross_section_cm²": {"150 K": 1.6e-19, "450 K": 1.9e-19}, "its_activation_energy_near_300_K_eV": 0.01}}, "hole_capture": {"reaction": "C_O–N_O(-1) + h⁺ → C_O–N_O(0)", "centre": "attractive", "energy_released_eV": {"HSE06": 2.54, "DD-r²SCAN": 3.33, "HISS": 3.16, "r²SCAN": 1.75}, "barrier_rests_on_an_extended_curve_in": "HSE06, DD-r²SCAN, HISS and r²SCAN", "Marcus's_barrier_eV": {"HSE06": 0.48, "DD-r²SCAN": 1.0, "HISS": 0.82, "r²SCAN": 0.13}, "emitted_light_eV": {"HSE06": 1.47, "DD-r²SCAN": 2.18, "HISS": 1.99, "r²SCAN": 0.77}, "its_width_at_0_K_eV": {"HSE06": 0.53, "DD-r²SCAN": 0.55, "HISS": 0.56, "r²SCAN": 0.5}, "absorbed_light_that_frees_the_carrier_eV": {"HSE06": 3.66, "DD-r²SCAN": 4.51, "HISS": 4.37, "r²SCAN": 2.81}, "doubts_on_the_cross_section": "An attractive centre often captures much faster through its hydrogen-like states.", "direct_multiphonon_cross_section_at_300_K_cm²": {"HSE06": 2.7e-18, "DD-r²SCAN": 6.5e-23, "HISS": 2.3e-21, "r²SCAN": 6.4e-15}, "its_range_among_the_hybrids_in_decades": 4.6, "in_HSE06": {"coupling_eV_per_u½Å": 0.022, "coupling_taken_at": "C_O–N_O(0)", "Sommerfeld_factor_at_300_K": 28.0, "coefficient_at_300_K_cm³_per_s": 1.6e-11, "cross_section_cm²": {"150 K": 7.6e-19, "450 K": 1.3e-17}, "its_activation_energy_near_300_K_eV": 0.09}}, "agreement_between_methods": {"the_level_lies": {"in the gap's upper half": "HSE06, DD-r²SCAN, HISS and r²SCAN"}, "the_lower_barrier_on_the_curves_is": {"the electron's": "HSE06, DD-r²SCAN, HISS and r²SCAN"}, "the_electron's_capture_is": {"inverted": "HSE06, DD-r²SCAN, HISS and r²SCAN"}, "the_hole's_capture_is": {"inverted": "HSE06, DD-r²SCAN, HISS and r²SCAN"}, "range_of_λ_among_the_hybrids_as_percent_of_its_mean": 8}, "atoms_in_HSE06": {"orbital_that_takes_the_carrier": "By Löwdin's projections at x = 0.5 and one k-point, which can make like atoms differ, it has 43% on C1 (mostly p), 13% on N1 (mostly p), 9% on Ga6 (mostly p) and 8% on Ga4 (mostly p), and 1% on the half of the atoms that is furthest from the defect.", "bonds_and_near_distances_that_change_most_Å_from_0_to_-1": ["C1–N1 1.428 → 1.550", "Ga6–C1 2.056 → 1.935", "Ga4–C1 2.055 → 1.936", "Ga2–N1 1.973 → 1.915", "Ga1–N1 1.973 → 1.916", "Ga5–N1 2.055 → 2.006"], "columns": "atom | place at x = 0, in Å from the defect's middle | move to x = 1, in Å | moments at x = 0 and 1, in μB | Bader charges likewise", "nearest_atoms": ["C1 | -0.21 0.00 0.68 | 0.03 0.00 0.09 | 0.40 0.00 | -0.56 -0.91", "N1 | 0.21 0.00 -0.68 | 0.00 0.00 -0.04 | 0.15 0.00 | -1.42 -1.41", "Ga1 | -0.68 -1.53 -1.55 | 0.04 0.01 0.02 | 0.03 0.00 | 1.91 1.90", "Ga2 | -0.68 1.53 -1.55 | 0.05 -0.01 0.03 | 0.03 0.00 | 1.91 1.90", "Ga3 | -2.18 0.00 1.08 | 0.06 0.00 0.03 | 0.02 0.00 | 1.87 1.82", "Ga4 | 0.79 1.49 1.69 | -0.10 0.01 -0.05 | 0.09 0.00 | 1.81 1.75", "Ga5 | 2.25 0.00 -0.93 | -0.04 0.00 0.01 | 0.01 0.00 | 1.99 1.98", "Ga6 | 0.79 -1.49 1.69 | -0.10 -0.01 -0.05 | 0.10 0.00 | 1.81 1.75"]}, "curves_in_HSE06": {"columns": "x | Q in u½Å | the cell's energy in eV above its own minimum, of C_O–N_O(0) | of C_O–N_O(-1). Brackets mark a point that the curve leaves out, as one charge's electrons are changing their state there or before it, and a dash one that wasn't obtained.", "points": ["-1.78 | -3.89 | 2.605 | (5.384)", "-1.31 | -2.87 | 1.404 | (4.168)", "-0.86 | -1.89 | 0.603 | 2.824", "-0.42 | -0.92 | 0.142 | 1.654", "0.00 | 0.00 | 0.000 | 0.823", "0.25 | 0.55 | 0.050 | 0.464", "0.75 | 1.64 | 0.441 | 0.052", "1.00 | 2.18 | 0.779 | 0.000", "1.41 | 3.08 | (1.440) | 0.141", "1.85 | 4.04 | – | 0.600", "2.30 | 5.01 | – | 1.399", "2.77 | 6.04 | – | 2.596"]}, "host_crystal": {"primitive_cell_Å": ["0.0000 3.0398 0.0000", "-1.3888 0.0000 5.6410", "6.1283 -1.5199 0.0022"], "supercell_matrix": [[-2, -2, -1], [-4, 1, 0], [1, -1, -2]], "nearest_image_Å": 12.6, "means_over_directions_in_r²SCAN": {"optical_permittivity": 3.78, "static_permittivity": 11.0, "mean_longitudinal_optical_phonon_meV": 80}, "masses_of_one_band_and_valley_in_HSE06": {"electron": {"density_of_states": 0.27, "harmonic_mean": 0.27}, "hole": {"density_of_states": 3.7, "harmonic_mean": 3.6}}}, "notes_on_the_results": {"notes_with_values_in_HSE06_unless_they_name_another_method": ["C_O–N_O(0) is never the lowest charge (a negative U), by at least 0.16 eV: +1 and -1 are equal at 2.71 eV from the valence band's edge, though their lowest states and its own aren't all on one kind of site."]}, "run_times": ["HSE06 relaxation and search for lower electronic states in our DFT code, 3 runs (170 atoms): 20 to 24 s each on one H100.", "HSE06 in our DFT code: both charges' relaxations, the points of both curves, and the searches for lower electronic states (170 atoms): 201 s on one H100.", "HSE06 relaxation of the perfect supercell, and band edges in the primitive cell, in our DFT code (170 atoms): 19 s on one H200.", "HSE06 electron–phonon couplings with the band edges in our DFT code (170 atoms): 179 s on one H100.", "DD-r²SCAN in our DFT code: both charges' relaxations, the points of both curves, and the searches for lower electronic states (170 atoms): 257 s on one H100.", "DD-r²SCAN relaxation of the perfect supercell, and band edges in the primitive cell, in our DFT code (170 atoms): 17 s on one H200.", "HISS in our DFT code: both charges' relaxations, the points of both curves, and the searches for lower electronic states (170 atoms): 257 s on one H100.", "HISS relaxation of the perfect supercell, and band edges in the primitive cell, in our DFT code (170 atoms): 51 s on one H200.", "r²SCAN in our DFT code: both charges' relaxations, the points of both curves, and the searches for lower electronic states (170 atoms): 1,015 s on 32 vCPUs (AMD EPYC 9755).", "r²SCAN relaxation of the perfect supercell, and band edges in the primitive cell, in our DFT code (170 atoms): 20 s on 32 vCPUs (AMD EPYC)."]}